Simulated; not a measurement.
{"formula": "Rh2TiIn", "space_group": "Fm-3m", "property": "Bader charges", "method": {"name": "r²SCAN, with Bader's analysis of the density", "program": "our DFT code", "known_error": "In our tests on over 100 crystals, our DFT code's and VASP's mean charges of an element differed by 0.01 e in the median, and by about 0.3 e at most, in perchlorates, where our DFT code's match a calculation with all the electrons."}, "notes": ["A Bader charge is not an oxidation state: in a salt it's usually smaller, and in an alloy it also counts how the atoms share the space.", "Our own script averages the atoms' charges, and gives any maximum of the density on a bond between two like atoms of a non-metal or metalloid to those atoms.", "Electrons between the atoms, as in an electride, count as an atom's unless the density has a maximum there."], "caution": "The crystal's structure or ground state is in some doubt; see the notes after the results.", "values": {"mean_charges_e": {"Rh": -1.0, "Ti": 1.51, "In": 0.49}, "mean_basin_volumes_Å3": {"Rh": 18.7, "Ti": 9.7, "In": 14.9}}, "structure": {"cell": {"a": 6.285}, "sites": [["Rh", "8c", 0.25, 0.25, 0.25], ["Ti", "4a", 0, 0, 0], ["In", "4b", 0.5, 0.5, 0.5]], "relaxed_in": "r²SCAN", "starting_structure": "a calculated one from the Open Quantum Materials Database"}, "ground_state": {"method": "r²SCAN", "program": "our DFT code", "energy_above_hull_meV_per_atom": 31, "magnetic_order": "none"}, "notes_on_the_results": {"notes": ["The remaining notes are on the crystal's structure and ground state.", "The crystal lies 31 meV per atom above another structure of this formula, one from OQMD in space group I4/mmm."]}, "run_times": {"this_property": ["Our DFT code, r²SCAN single point with Bader charges (4 atoms, 15×15×15 k-mesh): 8 s on 4 vCPUs (AMD EPYC)."]}}